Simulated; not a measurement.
{"formula": "AlVTe2O8", "space_group": "P2_1/c", "property": "an insulator's optical gap, which is its quasiparticle gap less the exciton's binding", "method": {"name": "G₀W₀ with the Bethe–Salpeter equation, starting from the crystal as relaxed in r²SCAN+rVV10", "program": "dft", "as_run": ["Optical gap by G₀W₀ and the Bethe–Salpeter equation, in the DFT code, from r²SCAN's states on its structure from r²SCAN+rVV10. Spin–orbit coupling, phonons and the ions' screening are left out."], "by_quantity": ["optical gap: G₀W₀ and the Bethe–Salpeter equation, for the lowest exciton, which may be dark or indirect"], "in_general": "The lowest singlet exciton's binding energy is taken off G₀W₀'s gap from r²SCAN. Spin–orbit coupling, phonons and the ions' screening are left out. The result missed 45 measured optical gaps above 3 eV by 0.4 eV on average, against HSE06's 0.8. It averaged 0.3 eV too low above 5 eV. Those tests extrapolated the basis, where this calculation takes the DFT code's correction for it, and their errors needn't hold where compact d or f levels form a band edge. The DFT code calculates the quasiparticle levels and solves the equation. Our own scripts extrapolate both in k-points, apply the DFT code's correction for the incomplete basis, subtract the binding from the gap, and use the Wannier–Mott formula for an exciton that is too wide.", "caveats": ["No parameter was fitted to measurement, but r²SCAN is G₀W₀'s usual start here because it came nearest to measured gaps in tests, which may have included this crystal."]}, "notes": ["Optical gap by G₀W₀ and the Bethe–Salpeter equation, in the DFT code, from r²SCAN's states on its structure from r²SCAN+rVV10. Spin–orbit coupling, phonons and the ions' screening are left out."], "caution": "Some of these results are doubtful; see the notes after them.", "values": {"optical_gap_by_G₀W₀_and_the_Bethe–Salpeter_equation_in_eV": 3.57, "energy_of_the_lowest_direct_exciton_by_G₀W₀_and_the_Bethe–Salpeter_equation_in_eV": 3.58, "excess_of_the_least_direct_gap_over_the_band_gap_by_G₀W₀_before_the_exciton_in_eV": 0.02, "binding_energy_of_the_exciton_that_the_optical_gap_counts_in_eV": 0.9, "band_gap_by_G₀W₀_before_the_exciton_in_eV": 4.47, "is_found_to_have_a_dark_or_weak_lowest_exciton_with_no_bright_line_within_0.4_eV_(counted_as_no_if_its_brightness_isn't_calculated)": false}, "structure": {"cell": {"a": 7.846, "b": 4.8, "c": 17.574, "beta": 113.23}, "sites": [["Al", "4e", 0.011, 0.2498, 0.1758], ["V", "4e", 0.2766, 0.2272, 0.4288], ["Te", "4e", 0.205, 0.6723, 0.0675], ["Te", "4e", 0.3339, 0.7373, 0.7796], ["O", "4e", 0.0332, 0.0798, 0.5796], ["O", "4e", 0.0989, 0.0449, 0.9008], ["O", "4e", 0.0991, 0.5689, 0.2501], ["O", "4e", 0.2226, 0.5675, 0.8624], ["O", "4e", 0.2342, 0.0769, 0.2148], ["O", "4e", 0.3335, 0.1094, 0.5336], ["O", "4e", 0.3738, 0.6116, 0.1795], ["O", "4e", 0.4522, 0.1234, 0.9196]], "relaxed_in": "r²SCAN+rVV10", "starting_structure": "a measured one from the Crystallography Open Database"}, "notes_on_the_results": {"notes": ["Band gap by G₀W₀: 4.47 eV, indirect, from a point near k = (0.41, 0, −0.51) to the zone-boundary point k = (0.5, 0, −0.5). At their nearest, the two edges' k-points lie 0.08 Å⁻¹ apart. The least direct gap is 4.48 eV, at the zone-boundary point k = (0.5, 0, −0.5). Other k-points, in another valley or along a flat band, lie so near an edge in energy that whether the gap is direct is too close to tell. Taken at face value, the valence band is 0.01 eV lower at a point near k = (0, 0.29, 0) than at a point near k = (0.41, 0, −0.51). In r²SCAN+rVV10 the valence-band top is at a point near k = (0, 0.29, 0), where G₀W₀'s band is too near its own top to tell which is higher. Here k is in the reciprocal axes of the conventional cell.", "On r²SCAN's bands, all moved by one shift, the equation binds the lowest singlet exciton by 0.94 eV below the least direct gap, with an electronic permittivity of 4.08 in the random-phase approximation, after numerical corrections to the 0.84 and 0.83 eV that meshes of 8 and 30 k-points give. On G₀W₀'s own levels, by a run on a coarse mesh, that becomes 0.90 eV.", "The lowest singlet is bright.", "Optical gap: 3.57 eV, with a numerical error of about 0.26 eV. That error's share from the basis isn't measured for this crystal, but is taken as 40% of G₀W₀'s correction for it, and at least 0.25 eV. The binding energy is taken off the band gap, which lies a little under the least direct one.", "The compact d levels of V converge very slowly with the basis in GW, so where they form a band edge, the gap rests on the DFT code's correction for that basis, and may be off by a few tenths of an eV. But its accuracy isn't established for V, where the error may be larger. Spin–orbit coupling changes r²SCAN's gap by under 0.02 eV, which isn't included."], "on_the_method": {"caveats": ["The compact d levels of V converge very slowly with the basis in GW, so where they form a band edge, the gap rests on the DFT code's correction for that basis, and may be off by a few tenths of an eV. But its accuracy isn't established for V, where the error may be larger."], "uncertainty_of_the_calculation": {"optical gap": "0.26 eV"}}}, "run_times": {"this_calculation": ["G₀W₀@r²SCAN quasiparticle energies with their ground state (48 atoms, 6 k-points, 1,573 bands, 100 eV screening cutoff): 54 s on 16 vCPUs (AMD EPYC).", "G₀W₀@r²SCAN quasiparticle energies with their ground state (48 atoms, 12 k-points, 1,573 bands, 100 eV screening cutoff): 2.1 min on 60 vCPUs (AMD EPYC).", "G₀W₀@r²SCAN quasiparticle energies without the basis correction, with their ground state (48 atoms, 12 k-points, 1,573 bands, 100 eV screening cutoff): 83 s on 16 vCPUs (Intel Xeon).", "G₀W₀@r²SCAN quasiparticle energies with the basis correction, with their ground state (48 atoms, 12 k-points, 1,010 bands, 101 eV screening cutoff): 77 s on 16 vCPUs (Intel Xeon).", "r²SCAN+rVV10 single point with band energies (48 atoms, 18 k-points, bands at 6 k-points): 8 s on 16 vCPUs (AMD EPYC).", "r²SCAN single point, 2 runs (48 atoms): 13 s (18 k-points) and 27 s (70 k-points) on 16 vCPUs (AMD EPYC).", "r²SCAN single point with band energies, 7 runs (48 atoms): from 16 s (70 k-points, bands at 10 k-points) to 45 s (70 k-points, bands at 53 k-points) on 16 vCPUs, summing to 3.3 min.", "r²SCAN DFPT permittivity and Born charges with their ground state (48 atoms, 40 k-points): 14 min on 16 vCPUs (AMD EPYC).", "BSE@r²SCAN singlet and triplet excitons with their ground state and RPA screening, 3 runs (48 atoms, 44 valence and 12 conduction bands, 488 empty bands in the screening, 50 eV screening cutoff): from 80 s (8 k-points) to 13 min (30 k-points) on 16 vCPUs (AMD EPYC), summing to 19 min.", "BSE@r²SCAN singlet and triplet excitons with their ground state and RPA screening (48 atoms, 8 k-points, 90 valence and 44 conduction bands, 1,594 empty bands in the screening, 110 eV screening cutoff): 5.2 min on 32 vCPUs (AMD EPYC).", "BSE@G₀W₀@r²SCAN singlet exciton with its quasiparticle energies and ground state (48 atoms, 8 k-points, 44 valence and 12 conduction bands, 1,381 empty bands in the screening, 100 eV screening cutoff): 26 min on 16 vCPUs (Intel Xeon).", "r²SCAN+SOC single point with band energies (48 atoms, 18 k-points, with a search for the band edges over many further k-points): 52 s on 16 vCPUs (AMD EPYC).", "Together these used 23 vCPU-hours."]}}